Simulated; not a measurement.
{"formula": "KLiPa2S5", "space_group": "I4/mcm", "property": "electric field gradients and quadrupole couplings", "method": {"name": "r²SCAN", "program": "dft", "known_error": "In our tests on 74 crystals, none a known magnet or with a U, 83 quadrupole couplings lay typically 10% from the measured ones, but small ones can be far off, and in four salts with nearly degenerate d orbitals Fe's Mössbauer splittings were mostly 1.6 to 3 times too large."}, "notes": ["The gradients are for atoms at rest. Vzz is the tensor's principal value of largest size. A coupling is the size of eQVzz/h, for the isotope's tabulated quadrupole moment Q (Stone, IAEA, INDC(NDS)-0833, 2021). A site's number counts its element's sites in the structure's order.", "Spin–orbit coupling is left out, which can move the gradients at and beside Pa. In our tests it moved some heavy elements' by next to nothing, and Bi's in Bi₂Se₃ by over half.", "The gradients are those of the magnetic state, whose order, uneven filling of the orbitals or slight distortion can give a site a gradient or an asymmetry that the structure's symmetry forbids. Where it makes a site's atoms differ, the largest is given. An NQR line leaves out the hyperfine field of that order, which would split it.", "The remaining notes are on the crystal's structure and ground state.", "Few compounds of Pa have been made, so a missing competing phase is likelier than usual.", "A partly filled 5f shell has several states in r²SCAN, and a calculation can end in one that is up to 0.1 eV per atom above the lowest, with another gap and another ranking of the magnetic orders.", "r²SCAN puts the filled 5f levels of protactinium too high and the empty ones too low, so the real gap may be much wider than r²SCAN's.", "With spin–orbit coupling a gap in r²SCAN is usually too narrow, so it needn't be nearer the real one than the gap without.", "r²SCAN can choose the wrong magnetic order, or give one to a crystal that really has none."], "caution": "Some of these results are doubtful; see the notes after them.", "structure": {"cell": {"a": 7.619, "c": 14.012}, "sites": [["K", "4a", 0, 0, 0.25], ["Li", "4b", 0, 0.5, 0.25], ["Pa", "8h", 0.16, 0.66, 0], ["S", "4c", 0, 0, 0], ["S", "16l", 0.1464, 0.6464, 0.3763]], "relaxed_in": "r²SCAN", "starting_structure": "a calculated one from the Alexandria database"}, "values": {"sites": {"K": {"Vzz_1e21_V_per_m2": -0.44, "asymmetry": 0.0, "isotope": "39K", "quadrupole_coupling_size_MHz": 0.64, "highest_NQR_line_MHz": 0.32}, "Li": {"Vzz_1e21_V_per_m2": -0.077, "asymmetry": 0.0, "Vzz_axis": "along c", "isotope": "7Li", "quadrupole_coupling_size_MHz": 0.075, "highest_NQR_line_MHz": 0.037}, "Pa": {"Vzz_1e21_V_per_m2": null}, "S1": {"Vzz_1e21_V_per_m2": -5.01, "asymmetry": 0.0, "isotope": "33S", "quadrupole_coupling_size_MHz": 8.4, "highest_NQR_line_MHz": 4.2}, "S2": {"Vzz_1e21_V_per_m2": 2.65, "asymmetry": 0.86, "isotope": "33S", "quadrupole_coupling_size_MHz": 4.44, "highest_NQR_line_MHz": 2.48}}}, "ground_state": {"method": "r²SCAN", "program": "dft", "energy_above_hull_meV_per_atom": 0, "magnetic_order": "ferromagnetic", "kind_of_order_is_decided_in_this_method": false}, "notes_on_the_results": {"notes": ["In 10²¹ V/m², Vzz comes out as −23.4 (asymmetry 0.15) at Pa. That isn't given as a value, since the f shell may be partly filled, and this calculation can't be relied on for which of its orbitals are filled.", "Where the asymmetry is near 1, Vzz's sign and axis say little.", "The remaining notes are on the crystal's structure and ground state.", "The ground state's moments on protactinium are the spins alone, without the orbital moments that spin–orbit coupling brings. The real moments on protactinium, and their order, may be quite different, or they may vanish.", "The magnetic order is undecided, since the lowest states are too close to rank with confidence."]}, "run_times": {"this_property": ["r²SCAN single point with electric field gradients (18 atoms, 128 k-points, spin-polarised): 34 s on 16 vCPUs (AMD EPYC)."]}}